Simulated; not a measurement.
{"material": "amorphous SiO₂/largely crystalline HfO₂ with an oxide layer of 75% W and 25% Mo", "family": "dipole layers between amorphous silica and largely crystalline hafnia", "design": {"dopant": "W", "codopant": "Mo", "share": 25}, "added_cations_1e14_per_cm2": {"Mo": 1.81, "W": 5.44}, "method": "Learned potentials made this structure. NEP89 quenched the two films, and PET-MAD relaxed them, and then, with every mass set to 25 u, melted the middle of the stack at 5000 K, held it at 3200 K for 4.5 ps, cooled it to 1400 K in 9 ps and then to 100 K, and relaxed it. r²SCAN at 500 eV (PAW, Γ point, dipole correction) then relaxed it for up to 12 steps, towards 0.12 eV/Å. Atoms tagged 0 stayed where the potentials put them, and those tagged 2 moved as one body. The undoped stacks' and crystalline oxides' values were calculated beforehand in the DFT code, with the same PAW files. A threshold shift is the vacuum step of a blank, which is the same stack with a layer of HfO₂, less this stack's.", "check_against_measurements": "This method missed its check: for six elements, differences between mean shifts were 0.32 V off, where 0.25 was allowed and predicting no change gives 0.44. That supports a large change's direction, and not its size. The other quantities are unchecked. No measured shift was compared for Mo. No measured shift was compared for W.", "limits": "There is no silicon channel, gate metal or fixed charge, and the layer was put at the interface by hand. The potentials have no explicit long-range electrostatics. PET-MAD's energies favour large dipoles more than r²SCAN's do, so it probably exaggerates differences between layers. The slab's free faces can set its gap. The melt's height is fixed by an assumed volume for each oxide, which the added thickness mostly repeats.", "note": "This is one small glass. Its step scatters from glass to glass by 0.6 to 1.2 V, depending on the layer, so only the mean of many is a prediction. A state's shares are as the DFT code divides it among the atoms, and another division would give other shares.", "zero_of_the_shifts": "The blank only adds HfO₂ to HfO₂, which should shift nothing, yet its vacuum step lies 0.26 ± 0.05 V from that of the stack with no layer, for an unknown cause. So the zero of these shifts is unsure by about that much, and those from the blank were mostly more negative than the measured ones. This layer's mean shift is negative from the blank and positive from the stack with no layer, so the calculation doesn't show which way it moves a threshold.", "threshold_shift_of_all_cells_V": {"mean": -0.197, "standard_error": 0.074, "cells": 125, "mean_from_the_stack_with_no_layer": 0.069}, "r2SCAN": {"vacuum_step_hafnia_less_silica_eV": -0.703, "slab_gap_eV": 2.226, "highest_filled_state_shares": {"O": 0.95, "Si": 0.0, "Hf": 0.05, "W": 0.0, "Mo": 0.0}, "lowest_empty_state_shares": {"O": 0.38, "Si": 0.0, "Hf": 0.01, "W": 0.57, "Mo": 0.04}, "threshold_shift_V": -0.526, "largest_force_left_eV_per_angstrom": 0.332, "dopants": {"Mo": {"effective_coordination_number": 3.79, "oxygen_bond_angstrom": 1.787, "share_of_its_oxygens_on_Si": 0.0, "share_of_its_oxygens_on_Hf": 0.25}, "W": {"effective_coordination_number": 4.37, "oxygen_bond_angstrom": 1.83, "share_of_its_oxygens_on_Si": 0.09, "share_of_its_oxygens_on_Hf": 0.35}}, "Si_O_Si_bridges": 47, "oxygens_on_one_Si": 2, "O_O_bonds": 0}, "structure_from_the_learned_potentials": {"cell_angstrom": [10.5, 10.5, 31.0], "elements": "O Si O O Si Si O O O O O Si O Si O Si O O Si O O O O Si Si O Si O Si O Si O O O Si Si O O Si O O O Si O Si O Si Si Si O O O Si Si O O O Si O O O O O O O Si O O O O O O O O O Hf Hf O O O O O O O O Hf O O O O O O O Hf O O O O O O Hf Hf O O O O Hf O Hf Hf O O O Hf Hf O O O O Hf O O O Hf O Hf O O O Hf Hf Hf O Hf O Hf O Hf Hf Hf Hf O O Hf O O O O O O O O O O O O O O W O W O W O O W O Mo O Mo O O O W O W", "tags": "10000011001001100010110110111100101010111001000100110000111000100000101021221112222212211222121221111221111112211112122111212222222222111122111111111111111111111111111111111111", "positions_angstrom": [[8.441, 9.388, 9.816], [5.124, 1.172, 6.412], [5.323, 3.706, 8.75], [8.865, 1.651, 6.115], [7.66, 2.62, 6.634], [10.136, 1.412, 7.085], [7.768, 1.257, 12.531], [3.748, 0.409, 10.544], [8.237, 4.099, 6.381], [4.528, 6.225, 8.756], [0.198, 8.545, 12.43], [8.641, 9.618, 8.242], [7.549, 8.554, 5.39], [3.538, 0.89, 12.08], [3.009, 2.412, 12.034], [0.167, 6.698, 8.776], [8.772, 8.165, 7.54], [3.753, 8.69, 9.217], [2.835, 9.976, 9.594], [9.89, 0.076, 7.963], [9.356, 4.31, 10.411], [5.035, 0.946, 12.718], [0.75, 8.021, 7.98], [9.836, 7.356, 11.772], [1.017, 9.904, 12.013], [2.434, 0.303, 8.275], [7.335, 8.621, 10.736], [8.242, 7.679, 11.719], [2.315, 3.602, 11.206], [3.299, 4.361, 10.174], [5.025, 7.752, 8.8], [9.002, 6.321, 5.571], [6.214, 1.754, 10.465], [10.246, 2.674, 8.113], [9.274, 1.614, 12.042], [6.013, 2.256, 8.946], [10.425, 0.552, 12.383], [3.163, 4.462, 7.352], [10.104, 2.969, 9.724], [1.746, 4.526, 12.449], [6.51, 9.741, 11.519], [3.552, 1.296, 6.031], [1.809, 5.321, 7.05], [2.418, 10.383, 12.739], [9.44, 5.14, 6.6], [1.423, 5.681, 8.603], [2.34, 0.419, 6.666], [9.152, 4.503, 12.032], [8.935, 7.883, 5.931], [7.305, 10.165, 7.517], [1.464, 9.685, 10.45], [9.634, 3.092, 12.684], [4.047, 4.688, 8.744], [1.264, 8.144, 6.43], [5.156, 1.198, 8.05], [0.493, 4.634, 6.33], [6.267, 7.804, 9.85], [6.376, 0.823, 11.799], [9.292, 1.748, 10.417], [9.471, 5.82, 8.077], [0.996, 1.225, 6.26], [10.416, 8.448, 5.527], [0.809, 6.348, 15.716], [2.024, 6.709, 6.184], [6.22, 2.295, 5.922], [6.49, 9.203, 6.469], [7.465, 2.416, 8.238], [5.609, 8.139, 7.324], [10.358, 7.076, 10.282], [2.268, 9.375, 6.143], [1.106, 3.011, 10.316], [5.518, 10.246, 5.734], [4.478, 4.907, 25.56], [5.514, 3.365, 20.018], [6.962, 10.156, 23.792], [8.437, 3.156, 25.179], [9.452, 6.643, 21.445], [8.464, 9.557, 19.554], [3.063, 1.409, 21.68], [1.712, 3.153, 23.794], [4.48, 8.405, 25.557], [6.959, 3.157, 23.797], [9.684, 3.164, 23.592], [4.48, 1.406, 25.557], [1.392, 7.987, 17.988], [5.847, 4.907, 24.087], [4.437, 10.158, 23.6], [7.975, 3.221, 19.973], [8.253, 1.232, 21.389], [1.712, 6.653, 23.796], [2.038, 1.401, 25.607], [9.732, 1.408, 25.546], [5.57, 6.652, 20.038], [0.599, 4.903, 24.079], [8.301, 8.428, 21.783], [7.292, 8.407, 25.608], [2.037, 4.9, 25.609], [0.329, 1.306, 21.903], [3.118, 8.392, 21.691], [5.562, 1.487, 21.906], [1.651, 1.499, 20.196], [0.602, 8.402, 24.076], [4.434, 6.658, 23.601], [5.599, 4.934, 21.992], [8.348, 4.898, 21.788], [3.045, 4.888, 21.783], [6.604, 1.625, 20.074], [9.981, 5.876, 12.589], [6.85, 8.295, 20.299], [0.602, 1.402, 24.076], [7.293, 1.405, 25.607], [4.229, 0.46, 16.305], [3.7, 5.484, 17.465], [9.46, 10.124, 21.414], [4.159, 3.186, 21.5], [2.038, 8.404, 25.607], [0.06, 0.188, 19.562], [6.961, 6.656, 23.797], [1.715, 10.153, 23.791], [1.598, 4.859, 20.281], [8.073, 6.626, 19.988], [3.085, 5.132, 14.794], [9.731, 4.908, 25.553], [9.372, 3.086, 21.445], [9.732, 8.404, 25.548], [8.438, 6.654, 25.18], [4.432, 3.161, 23.602], [9.685, 6.657, 23.592], [7.29, 4.906, 25.61], [3.183, 3.152, 25.186], [8.438, 10.154, 25.177], [5.849, 1.405, 24.085], [9.688, 10.156, 23.592], [3.184, 10.152, 25.183], [0.381, 8.466, 21.718], [6.874, 4.944, 20.34], [2.794, 3.21, 19.905], [4.206, 6.626, 21.507], [3.184, 6.652, 25.186], [5.85, 8.406, 24.085], [4.221, 10.153, 21.45], [4.741, 1.292, 18.872], [0.359, 4.99, 21.913], [1.738, 8.29, 20.165], [9.19, 6.633, 17.391], [7.562, 1.106, 18.239], [9.231, 9.678, 16.892], [1.957, 7.03, 13.414], [5.486, 4.119, 14.372], [7.929, 6.172, 15.146], [2.922, 3.088, 16.233], [1.147, 4.951, 18.066], [5.596, 8.343, 21.98], [5.84, 10.077, 20.171], [6.77, 7.873, 17.82], [2.645, 10.112, 19.965], [0.616, 3.792, 15.224], [5.176, 3.168, 17.031], [6.587, 5.489, 14.002], [5.695, 6.717, 13.248], [1.526, 5.523, 14.034], [0.232, 6.607, 19.788], [9.141, 0.264, 18.198], [7.647, 4.795, 12.592], [7.036, 5.077, 18.093], [4.316, 4.54, 16.196], [0.296, 3.148, 20.063], [1.004, 2.38, 16.271], [10.074, 1.816, 17.317], [3.888, 1.673, 17.41], [2.77, 6.589, 19.988], [1.139, 1.129, 15.18], [2.065, 1.524, 17.902], [0.512, 6.514, 17.523], [5.724, 5.923, 15.951], [7.33, 6.427, 17.038]]}, "structure_after_r2SCAN": {"cell_angstrom": [10.5, 10.5, 31.0], "elements": "O Si O O Si Si O O O O O Si O Si O Si O O Si O O O O Si Si O Si O Si O Si O O O Si Si O O Si O O O Si O Si O Si Si Si O O O Si Si O O O Si O O O O O O O Si O O O O O O O O O Hf Hf O O O O O O O O Hf O O O O O O O Hf O O O O O O Hf Hf O O O O Hf O Hf Hf O O O Hf Hf O O O O Hf O O O Hf O Hf O O O Hf Hf Hf O Hf O Hf O Hf Hf Hf Hf O O Hf O O O O O O O O O O O O O O W O W O W O O W O Mo O Mo O O O W O W", "tags": "10000011001001100010110110111100101010111001000100110000111000100000101021221112222212211222121221111221111112211112122111212222222222111122111111111111111111111111111111111111", "positions_angstrom": [[8.441, 9.416, 9.816], [5.124, 1.172, 6.412], [5.323, 3.706, 8.75], [8.865, 1.651, 6.115], [7.66, 2.62, 6.634], [10.136, 1.412, 7.085], [7.772, 1.27, 12.526], [3.754, 0.41, 10.542], [8.237, 4.099, 6.381], [4.528, 6.225, 8.756], [0.195, 8.593, 12.45], [8.641, 9.618, 8.242], [7.549, 8.554, 5.39], [3.564, 0.871, 12.086], [3.09, 2.409, 12.06], [0.167, 6.698, 8.776], [8.772, 8.165, 7.54], [3.753, 8.69, 9.217], [2.841, 9.977, 9.595], [9.89, 0.076, 7.963], [9.71, 4.348, 10.336], [5.054, 0.929, 12.729], [0.75, 8.021, 7.98], [9.844, 7.427, 11.752], [1.021, 9.934, 11.991], [2.434, 0.303, 8.275], [7.328, 8.644, 10.722], [8.249, 7.726, 11.713], [2.353, 3.49, 11.135], [3.296, 4.321, 10.136], [5.025, 7.752, 8.8], [9.002, 6.321, 5.571], [6.205, 1.761, 10.466], [10.246, 2.674, 8.113], [9.257, 1.656, 12.017], [6.013, 2.256, 8.946], [10.419, 0.588, 12.289], [3.163, 4.462, 7.352], [10.227, 2.908, 9.712], [1.667, 4.463, 12.232], [6.503, 9.757, 11.504], [3.552, 1.296, 6.031], [1.809, 5.321, 7.05], [2.428, 10.371, 12.718], [9.44, 5.14, 6.6], [1.423, 5.681, 8.603], [2.34, 0.419, 6.666], [9.318, 4.557, 11.904], [8.935, 7.883, 5.931], [7.305, 10.165, 7.517], [1.466, 9.684, 10.436], [9.6, 3.143, 12.648], [4.047, 4.688, 8.744], [1.264, 8.144, 6.43], [5.156, 1.198, 8.05], [0.493, 4.634, 6.33], [6.288, 7.821, 9.816], [6.382, 0.834, 11.8], [9.246, 1.824, 10.399], [9.471, 5.82, 8.077], [0.996, 1.225, 6.26], [10.416, 8.448, 5.527], [0.895, 6.711, 15.036], [2.024, 6.709, 6.184], [6.22, 2.295, 5.922], [6.49, 9.203, 6.469], [7.465, 2.416, 8.238], [5.609, 8.139, 7.324], [10.334, 7.15, 10.253], [2.268, 9.375, 6.143], [1.239, 2.722, 10.249], [5.518, 10.246, 5.734], [4.763, 5.038, 24.722], [5.779, 3.47, 19.156], [7.247, 10.287, 22.955], [8.722, 3.287, 24.342], [9.684, 6.762, 20.643], [8.771, 9.595, 18.734], [3.351, 1.538, 20.876], [1.997, 3.284, 22.956], [4.765, 8.536, 24.719], [7.244, 3.288, 22.959], [9.97, 3.296, 22.754], [4.765, 1.537, 24.719], [1.654, 8.259, 17.216], [6.132, 5.038, 23.249], [4.723, 10.289, 22.762], [8.256, 3.344, 19.118], [8.546, 1.343, 20.499], [1.998, 6.784, 22.958], [2.323, 1.532, 24.769], [10.017, 1.539, 24.708], [5.811, 6.774, 19.218], [0.884, 5.034, 23.241], [8.555, 8.542, 20.976], [7.577, 8.538, 24.77], [2.322, 5.032, 24.771], [0.6, 1.444, 21.072], [3.385, 8.557, 20.89], [5.854, 1.62, 21.054], [1.935, 1.613, 19.407], [0.887, 8.533, 23.239], [4.719, 6.789, 22.764], [5.865, 5.048, 21.148], [8.613, 5.008, 20.949], [3.323, 5.02, 20.943], [6.885, 1.749, 19.216], [10.083, 5.941, 12.523], [7.099, 8.409, 19.476], [0.888, 1.533, 23.238], [7.578, 1.536, 24.769], [4.355, 0.327, 15.536], [4.212, 5.187, 17.072], [9.723, 10.225, 20.617], [4.452, 3.314, 20.673], [2.323, 8.535, 24.77], [0.379, 0.21, 18.795], [7.246, 6.787, 22.96], [2.0, 10.284, 22.953], [1.913, 4.975, 19.452], [8.317, 6.74, 19.172], [3.226, 5.413, 14.444], [10.016, 5.039, 24.715], [9.651, 3.208, 20.596], [10.018, 8.535, 24.71], [8.723, 6.785, 24.343], [4.718, 3.292, 22.764], [9.97, 6.788, 22.754], [7.576, 5.037, 24.772], [3.468, 3.283, 24.348], [8.724, 10.285, 24.34], [6.135, 1.536, 23.248], [9.973, 10.288, 22.754], [3.47, 10.283, 24.345], [0.647, 8.586, 20.915], [7.126, 5.053, 19.499], [3.063, 3.326, 19.106], [4.456, 6.77, 20.683], [3.469, 6.783, 24.348], [6.136, 8.537, 23.247], [4.532, 10.295, 20.633], [5.007, 1.348, 18.019], [0.637, 5.163, 21.043], [2.013, 8.517, 19.387], [9.362, 6.821, 16.657], [7.829, 1.133, 17.412], [9.59, 9.818, 16.063], [2.222, 7.046, 12.648], [5.506, 4.296, 13.602], [7.948, 6.543, 14.405], [3.152, 3.111, 15.472], [1.508, 5.239, 17.256], [5.855, 8.474, 21.142], [6.153, 10.207, 19.354], [6.916, 8.053, 17.056], [2.988, 10.266, 19.144], [0.771, 4.068, 14.832], [5.492, 3.001, 16.016], [6.559, 5.726, 13.338], [5.627, 6.866, 12.494], [1.685, 5.753, 13.602], [0.414, 6.823, 18.905], [9.426, 0.325, 17.427], [7.757, 4.949, 12.097], [7.238, 5.195, 17.269], [4.571, 4.52, 15.551], [0.581, 3.289, 19.226], [1.192, 2.568, 15.687], [10.307, 1.97, 16.752], [4.141, 1.643, 16.552], [2.971, 6.771, 19.201], [1.176, 1.403, 14.503], [2.332, 1.608, 17.158], [0.705, 6.788, 16.931], [5.838, 6.019, 15.248], [7.538, 6.619, 16.299]]}, "run_times": ["melt and quench of 2 cells with the learned potential PET-MAD, 64 runs (176 atoms): 2,081 to 5,469 s each on 4 vCPUs (AMD EPYC, Intel Xeon).", "r²SCAN relaxation, 127 runs (176 atoms): 154 to 815 s each on 16 vCPUs (AMD EPYC, Intel Xeon).", "HSE06 single point, 4 runs (176 atoms): 682 to 804 s each on 16 vCPUs (AMD EPYC, Intel Xeon)."]}